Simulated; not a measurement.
{"material": "amorphous SiO₂/largely crystalline HfO₂ with an oxide layer of 75% Ac and 25% Ga", "family": "dipole layers between amorphous silica and largely crystalline hafnia", "design": {"dopant": "Ac", "codopant": "Ga", "share": 25}, "added_cations_1e14_per_cm2": {"Ac": 5.44, "Ga": 1.81}, "method": "Learned potentials made this structure. NEP89 quenched the two films, and PET-MAD relaxed them, and then, with every mass set to 25 u, melted the middle of the stack at 5000 K, held it at 3200 K for 4.5 ps, cooled it to 1400 K in 9 ps and then to 100 K, and relaxed it. r²SCAN at 500 eV (PAW, Γ point, dipole correction) then relaxed it for up to 12 steps, towards 0.12 eV/Å. Atoms tagged 0 stayed where the potentials put them, and those tagged 2 moved as one body. The undoped stacks' and crystalline oxides' values were calculated beforehand in the DFT code, with the same PAW files. A threshold shift is the vacuum step of a blank, which is the same stack with a layer of HfO₂, less this stack's.", "check_against_measurements": "This method missed its check: for six elements, differences between mean shifts were 0.32 V off, where 0.25 was allowed and predicting no change gives 0.44. That supports a large change's direction, and not its size. The other quantities are unchecked. No measured shift was compared for Ac. No measured shift was compared for Ga.", "limits": "There is no silicon channel, gate metal or fixed charge, and the layer was put at the interface by hand. The potentials have no explicit long-range electrostatics. PET-MAD's energies favour large dipoles more than r²SCAN's do, so it probably exaggerates differences between layers. The slab's free faces can set its gap. The melt's height is fixed by an assumed volume for each oxide, which the added thickness mostly repeats.", "note": "This is one small glass. Its step scatters from glass to glass by 0.6 to 1.2 V, depending on the layer, so only the mean of many is a prediction. A state's shares are as the DFT code divides it among the atoms, and another division would give other shares.", "zero_of_the_shifts": "The blank only adds HfO₂ to HfO₂, which should shift nothing, yet its vacuum step lies 0.26 ± 0.05 V from that of the stack with no layer, for an unknown cause. So the zero of these shifts is unsure by about that much, and those from the blank were mostly more negative than the measured ones.", "threshold_shift_of_all_cells_V": {"mean": -0.491, "standard_error": 0.072, "cells": 126, "mean_from_the_stack_with_no_layer": -0.238}, "r2SCAN": {"vacuum_step_hafnia_less_silica_eV": -0.828, "slab_gap_eV": 4.039, "highest_filled_state_shares": {"O": 0.9, "Si": 0.0, "Hf": 0.03, "Ga": 0.0, "Ac": 0.07}, "lowest_empty_state_shares": {"O": 0.52, "Si": 0.04, "Hf": 0.38, "Ga": 0.02, "Ac": 0.05}, "threshold_shift_V": -0.122, "largest_force_left_eV_per_angstrom": 0.069, "dopants": {"Ac": {"effective_coordination_number": 5.37, "oxygen_bond_angstrom": 2.504, "share_of_its_oxygens_on_Si": 0.27, "share_of_its_oxygens_on_Hf": 0.68}, "Ga": {"effective_coordination_number": 3.95, "oxygen_bond_angstrom": 1.86, "share_of_its_oxygens_on_Si": 0.29, "share_of_its_oxygens_on_Hf": 0.57}}, "Si_O_Si_bridges": 43, "oxygens_on_one_Si": 10, "O_O_bonds": 0}, "structure_from_the_learned_potentials": {"cell_angstrom": [10.5, 10.5, 29.0], "elements": "O O O O Si O O Si O O O Si O O Si O O Si O O O O O O O O O O Si O Si O Si O O Si O Si O O O O Si O Si O O Si O O Si Si Si O O Si O O O O O Si Si O Si Si O Si Si Si O O O O O O O O O O Hf Hf Hf Hf Hf O Hf O O Hf Hf O O O O O O O O Hf O O O Hf Hf O Hf O O Hf Hf O Hf O O Hf O O O O O O Hf O O Hf Hf Hf O O Hf Hf Hf O Hf O O O O O O O O O Ga O O O Ac Ac O O O O O Ga Ac Ac O O O Ac Ac O", "tags": "01000010101100001000110010110110011101110110101010101000111111100011011021212121222121112212122222112212122111122221211112211211211122221111122111111111111111111111", "positions_angstrom": [[1.927, 1.31, 7.468], [7.699, 7.392, 9.97], [3.949, 4.829, 5.697], [0.362, 1.265, 5.347], [1.901, 1.433, 5.835], [4.692, 8.739, 5.213], [6.148, 5.932, 11.745], [2.369, 4.428, 5.827], [1.59, 2.669, 12.052], [0.579, 6.617, 7.271], [3.769, 5.894, 10.362], [3.486, 7.778, 17.187], [9.398, 4.539, 7.048], [5.057, 4.369, 7.898], [8.849, 8.543, 5.892], [2.846, 0.21, 5.321], [7.109, 1.412, 10.668], [0.757, 1.27, 8.584], [10.086, 7.746, 5.171], [2.122, 8.178, 5.692], [7.558, 7.742, 12.798], [1.152, 9.178, 11.705], [7.41, 8.107, 5.26], [7.438, 3.297, 8.273], [5.726, 3.978, 10.388], [5.612, 6.641, 6.506], [4.811, 7.792, 9.126], [2.258, 7.972, 9.642], [5.364, 5.053, 6.467], [1.176, 5.278, 11.874], [4.856, 5.076, 11.187], [6.166, 9.104, 7.331], [8.04, 3.655, 6.796], [3.836, 4.344, 12.332], [0.008, 5.233, 9.402], [8.736, 8.401, 9.128], [9.86, 1.13, 7.78], [0.26, 2.421, 11.107], [5.177, 2.001, 9.025], [9.764, 3.663, 11.406], [2.357, 2.89, 5.273], [8.392, 9.877, 9.757], [7.542, 6.794, 11.5], [6.804, 4.389, 5.986], [2.165, 4.142, 12.637], [1.598, 4.3, 7.282], [3.945, 8.221, 11.662], [5.981, 8.136, 6.023], [4.706, 1.279, 11.73], [1.528, 5.65, 5.072], [5.522, 1.111, 10.353], [9.491, 1.085, 6.193], [5.91, 3.418, 8.862], [8.904, 10.156, 5.741], [3.611, 9.394, 7.519], [0.962, 7.053, 5.753], [3.342, 6.462, 16.247], [1.067, 10.39, 9.399], [10.202, 8.094, 9.764], [0.81, 2.517, 9.587], [9.055, 6.03, 11.67], [8.33, 0.408, 11.051], [3.692, 7.522, 10.255], [8.875, 8.168, 7.467], [4.966, 9.235, 8.41], [0.256, 5.11, 7.786], [4.977, 9.17, 14.409], [10.271, 5.157, 10.988], [3.306, 9.262, 5.919], [1.052, 8.932, 10.112], [5.238, 10.161, 9.692], [8.444, 2.309, 5.973], [2.626, 6.525, 23.866], [4.022, 2.87, 18.614], [2.622, 1.276, 23.869], [0.262, 7.526, 18.184], [6.124, 8.965, 23.924], [3.032, 7.521, 18.724], [4.371, 1.315, 21.914], [6.194, 6.282, 14.881], [9.624, 5.154, 22.394], [4.374, 2.568, 23.499], [0.875, 7.817, 23.496], [9.372, 7.712, 16.711], [7.873, 7.818, 23.496], [2.616, 0.465, 20.207], [0.705, 1.177, 19.777], [9.224, 5.629, 16.681], [7.873, 1.318, 21.914], [0.874, 2.567, 23.497], [9.45, 4.037, 17.95], [2.625, 8.966, 23.928], [7.825, 8.825, 15.472], [0.876, 4.039, 22.108], [0.87, 1.316, 21.912], [2.624, 3.716, 23.926], [9.623, 6.522, 23.866], [7.871, 6.567, 21.912], [5.077, 5.643, 18.065], [1.405, 10.476, 16.218], [6.122, 6.524, 23.866], [9.624, 3.713, 23.92], [6.178, 10.488, 20.258], [2.626, 10.404, 22.4], [4.686, 10.359, 16.045], [6.124, 1.275, 23.869], [6.124, 5.154, 22.395], [7.802, 0.056, 18.19], [9.599, 5.652, 20.156], [0.932, 6.264, 19.515], [4.468, 1.27, 19.744], [7.874, 9.29, 22.108], [6.124, 10.404, 22.399], [9.625, 8.962, 23.92], [6.125, 3.716, 23.923], [7.944, 1.4, 19.674], [4.372, 6.565, 21.909], [9.658, 0.082, 20.238], [5.961, 7.767, 19.955], [7.706, 2.615, 17.771], [6.211, 2.485, 19.89], [4.374, 4.038, 22.109], [4.374, 7.816, 23.496], [6.022, 5.192, 20.314], [9.714, 2.573, 19.512], [7.874, 2.568, 23.497], [6.374, 9.198, 18.61], [7.67, 6.437, 19.785], [4.374, 9.288, 22.11], [2.685, 5.43, 20.286], [5.986, 3.773, 18.342], [4.397, 6.416, 19.832], [9.626, 10.404, 22.397], [0.878, 9.29, 22.11], [2.624, 5.153, 22.396], [7.874, 4.04, 22.107], [0.912, 4.664, 18.309], [4.924, 0.194, 18.058], [2.766, 9.081, 16.516], [10.114, 7.179, 14.872], [1.151, 10.45, 14.265], [9.624, 1.272, 23.869], [0.873, 6.565, 21.912], [10.159, 3.084, 16.309], [5.082, 5.779, 16.18], [1.263, 1.272, 17.808], [1.896, 4.158, 14.216], [7.666, 4.928, 18.521], [2.446, 3.446, 16.761], [9.86, 8.959, 13.388], [8.126, 10.351, 12.525], [6.063, 1.11, 15.395], [5.065, 8.341, 17.144], [3.2, 1.125, 15.663], [9.829, 1.122, 11.195], [6.518, 8.047, 14.408], [5.78, 2.989, 13.994], [3.228, 10.092, 12.766], [5.126, 3.881, 16.202], [7.908, 7.79, 18.284], [10.11, 9.691, 16.404], [8.386, 1.072, 15.982], [9.69, 4.779, 14.532], [7.942, 3.136, 14.373]]}, "structure_after_r2SCAN": {"cell_angstrom": [10.5, 10.5, 29.0], "elements": "O O O O Si O O Si O O O Si O O Si O O Si O O O O O O O O O O Si O Si O Si O O Si O Si O O O O Si O Si O O Si O O Si Si Si O O Si O O O O O Si Si O Si Si O Si Si Si O O O O O O O O O O Hf Hf Hf Hf Hf O Hf O O Hf Hf O O O O O O O O Hf O O O Hf Hf O Hf O O Hf Hf O Hf O O Hf O O O O O O Hf O O Hf Hf Hf O O Hf Hf Hf O Hf O O O O O O O O O Ga O O O Ac Ac O O O O O Ga Ac Ac O O O Ac Ac O", "tags": "01000010101100001000110010110110011101110110101010101000111111100011011021212121222121112212122222112212122111122221211112211211211122221111122111111111111111111111", "positions_angstrom": [[1.927, 1.31, 7.468], [7.696, 7.307, 9.799], [3.949, 4.829, 5.697], [0.362, 1.265, 5.347], [1.901, 1.433, 5.835], [4.692, 8.739, 5.213], [6.136, 5.917, 11.555], [2.369, 4.428, 5.827], [1.618, 2.64, 11.976], [0.579, 6.617, 7.271], [3.764, 5.756, 10.117], [3.674, 7.557, 16.824], [9.398, 4.539, 7.048], [5.057, 4.369, 7.898], [8.849, 8.543, 5.892], [2.846, 0.21, 5.321], [7.124, 1.397, 10.634], [0.757, 1.27, 8.584], [10.086, 7.746, 5.171], [2.122, 8.178, 5.692], [7.553, 7.797, 12.54], [1.237, 9.087, 11.571], [7.41, 8.107, 5.26], [7.438, 3.297, 8.273], [5.708, 3.863, 10.371], [5.612, 6.641, 6.506], [4.817, 7.764, 9.056], [2.243, 7.883, 9.46], [5.364, 5.053, 6.467], [1.172, 5.24, 11.812], [4.837, 5.047, 11.061], [6.166, 9.104, 7.331], [8.04, 3.655, 6.796], [3.841, 4.345, 12.215], [0.01, 5.202, 9.374], [8.732, 8.385, 9.108], [9.86, 1.13, 7.78], [0.266, 2.388, 11.081], [5.224, 1.929, 8.916], [9.76, 3.623, 11.373], [2.357, 2.89, 5.273], [8.363, 9.826, 9.795], [7.528, 6.759, 11.337], [6.804, 4.389, 5.986], [2.207, 4.113, 12.535], [1.598, 4.3, 7.282], [3.888, 7.97, 11.562], [5.981, 8.136, 6.023], [4.721, 1.309, 11.654], [1.528, 5.65, 5.072], [5.543, 1.099, 10.294], [9.491, 1.085, 6.193], [5.905, 3.38, 8.83], [8.904, 10.156, 5.741], [3.611, 9.394, 7.519], [0.962, 7.053, 5.753], [3.544, 6.242, 15.887], [1.071, 10.346, 9.313], [10.197, 8.068, 9.718], [0.815, 2.523, 9.56], [9.03, 5.991, 11.558], [8.336, 0.396, 11.066], [3.652, 7.392, 10.113], [8.875, 8.168, 7.467], [4.966, 9.235, 8.41], [0.256, 5.11, 7.786], [5.128, 8.996, 14.149], [10.261, 5.115, 10.947], [3.306, 9.262, 5.919], [1.082, 8.87, 9.998], [5.218, 10.123, 9.717], [8.444, 2.309, 5.973], [2.822, 6.275, 23.525], [4.21, 2.634, 18.316], [2.818, 1.026, 23.528], [0.461, 7.339, 17.928], [6.32, 8.715, 23.583], [3.232, 7.274, 18.365], [4.567, 1.066, 21.573], [6.403, 6.083, 14.592], [9.82, 4.904, 22.053], [4.57, 2.319, 23.157], [1.071, 7.568, 23.155], [9.551, 7.525, 16.467], [8.069, 7.568, 23.155], [2.81, 0.206, 19.894], [0.89, 0.92, 19.446], [9.445, 5.449, 16.488], [8.069, 1.068, 21.572], [1.07, 2.318, 23.156], [9.641, 3.818, 17.691], [2.821, 8.716, 23.587], [7.952, 8.605, 15.292], [1.072, 3.789, 21.767], [1.066, 1.067, 21.571], [2.82, 3.467, 23.585], [9.819, 6.272, 23.525], [8.067, 6.318, 21.57], [5.272, 5.399, 17.734], [1.586, 10.274, 15.93], [6.318, 6.275, 23.525], [9.82, 3.464, 23.578], [6.386, 10.24, 19.934], [2.822, 10.154, 22.058], [4.879, 10.185, 15.76], [6.32, 1.026, 23.528], [6.32, 4.904, 22.054], [7.98, -0.184, 17.849], [9.78, 5.393, 19.823], [1.126, 6.044, 19.206], [4.657, 1.036, 19.416], [8.07, 9.041, 21.767], [6.32, 10.155, 22.058], [9.821, 8.712, 23.578], [6.321, 3.466, 23.582], [8.129, 1.153, 19.314], [4.568, 6.316, 21.568], [9.855, -0.186, 19.9], [6.137, 7.526, 19.626], [7.914, 2.379, 17.478], [6.402, 2.23, 19.547], [4.57, 3.789, 21.768], [4.57, 7.566, 23.155], [6.195, 4.949, 19.987], [9.917, 2.32, 19.224], [8.07, 2.319, 23.156], [6.565, 8.955, 18.281], [7.847, 6.183, 19.447], [4.57, 9.039, 21.768], [2.882, 5.198, 19.97], [6.168, 3.507, 17.981], [4.587, 6.181, 19.48], [9.822, 10.154, 22.056], [1.074, 9.04, 21.769], [2.82, 4.904, 22.055], [8.07, 3.791, 21.766], [1.11, 4.445, 18.032], [5.088, -0.054, 17.772], [2.925, 8.844, 16.164], [10.222, 7.004, 14.607], [1.213, 10.404, 14.013], [9.82, 1.022, 23.528], [1.069, 6.315, 21.571], [10.351, 2.889, 16.061], [5.268, 5.53, 15.849], [1.463, 1.056, 17.502], [1.97, 4.102, 14.104], [7.821, 4.684, 18.194], [2.61, 3.256, 16.468], [9.922, 8.834, 13.232], [8.15, 10.426, 12.568], [6.234, 0.934, 15.138], [5.251, 8.121, 16.813], [3.379, 0.884, 15.302], [9.855, 1.078, 11.123], [6.633, 7.88, 14.214], [5.971, 2.752, 13.623], [3.304, 9.956, 12.629], [5.294, 3.646, 15.884], [8.104, 7.566, 18.02], [10.315, 9.448, 16.096], [8.595, 0.898, 15.599], [9.83, 4.607, 14.314], [8.146, 2.889, 14.088]]}, "run_times": ["melt and quench of 2 cells with the learned potential PET-MAD, 64 runs (164 atoms): 3,773 to 7,438 s each on 4 vCPUs (AMD EPYC).", "r²SCAN relaxation, 128 runs (164 atoms): 340 to 8,489 s each on 16 vCPUs (AMD EPYC, Intel Xeon).", "HSE06 single point, 4 runs (164 atoms): 819 to 1,460 s each on 16 vCPUs (AMD EPYC)."]}